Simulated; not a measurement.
{"formula": "CeMgInCl6", "space_group": "P-31c", "property": "effective masses", "method": {"name": "r²SCAN+U without spin–orbit coupling or phonons, as the bare bands' conductivity masses, averaged over each edge's carriers at 300 K", "program": "The DFT code and BoltzTraP2 26.3.1"}, "notes": ["A carrier's mass is the harmonic mean over directions.", "The distance to the next band is the least at one k-point, among the states within 0.1 eV of the edge.", "A density-of-states mass is that of one band with both spins which would hold as many carriers.", "Spin–orbit coupling on its heavy atoms can change the masses markedly.", "The moments are held in their order, which a real crystal may have lost at 300 K. Another order, even of nearly the same energy, can halve or double a heavy mass.", "Values are capped at 50 mₑ. A heavier mass is only rough, and the interpolation's noise can make it far too light.", "These masses can depend strongly on the U, and with the same U two codes differed by a quarter in one of our tests. Real carriers in such a crystal may hop as small polarons, which are left out.", "The remaining notes are on the crystal's structure and ground state.", "In our tests on UO₂, CeO₂ and CeF₃, the gap in r²SCAN+U was about 1 to 3 eV too narrow (against the measured gaps in Chen and Kaltsoyannis, J. Phys. Chem. C 126, 11426, 2022; Lukens et al., Chemical Science, 2023; and Itoh et al., Journal of Luminescence, 2009).", "r²SCAN+U can choose the wrong magnetic order, or give one to a crystal that really has none."], "caution": "Some of these results are doubtful; see the notes after them.", "values": {"electron_mass_mₑ": "over 50", "electron_masses_by_direction_mₑ": {"in the ab plane": "over 50", "along c": "over 50"}, "electron_density_of_states_mass_mₑ": 34, "effective_density_of_conduction_states_at_300_K_per_cm3": 5e+21, "conduction_bottom_at": "M", "distance_to_the_next_conduction_band_of_its_spin_eV": 0.0, "distance_to_the_conduction_bottom_of_the_other_spin_eV": 0.83, "hole_mass_mₑ": "over 50", "hole_masses_by_direction_mₑ": {"in the ab plane": "over 50", "along c": "over 50"}, "hole_density_of_states_mass_mₑ": 23, "effective_density_of_valence_states_at_300_K_per_cm3": 2.8e+21, "valence_top_at": "Γ", "distance_to_the_next_valence_band_of_its_spin_eV": 0.0, "distance_to_the_valence_top_of_the_other_spin_eV": 0.55}, "structure": {"cell": {"a": 6.934, "c": 13.526}, "sites": [["Ce", "2c", "1/3", "2/3", 0.25], ["Mg", "2d", "2/3", "1/3", 0.25], ["In", "2b", 0, 0, 0], ["Cl", "12i", 0.0274, 0.3829, 0.641]], "relaxed_in": "r²SCAN+U (U = 1 eV on Ce)", "starting_structure": "a calculated one from the Alexandria database"}, "ground_state": {"method": "r²SCAN+U", "program": "dft", "energy_above_hull_meV_per_atom": 49, "magnetic_order": "ferromagnetic", "kind_of_order_is_decided_in_this_method": false}, "notes_on_the_results": {"notes": ["Electrons, whose edge lies at M: 320 mₑ in the ab plane and 710 along c, with a harmonic mean of 390. Their density-of-states mass, that of one band with both spins which would hold as many carriers as all their valleys do, is 34.0 mₑ. At the edge's own wavevector, the next band of its spin lies 0.01 eV higher. Among the states within 0.1 eV of the edge, that vertical distance falls to zero. The other spin's edge lies about 0.83 eV higher.", "The valence band comes within 0.02 eV of its top at M too.", "Holes, whose edge lies at Γ: 6200 mₑ in the ab plane and 2400 along c, with a harmonic mean of 4000. Their band comes within 0.02 eV of that edge at M, where the gap counts as direct. Their density-of-states mass, that of one band with both spins which would hold as many carriers as all their valleys do, is 23.0 mₑ. At the edge's own wavevector, the next band of its spin lies 0.01 eV lower. Among the states within 0.1 eV of the edge, that vertical distance falls to zero. The other spin's edge lies about 0.55 eV lower.", "HSE06 puts a band edge in another valley, so the masses may differ from these.", "The gap of these bands, 2.15 eV, is well under HSE06's, 4.37, so their edges may be other states than the real ones, or have other shapes.", "The conduction band may be cerium's 4f, which r²SCAN misplaces.", "The interpolation failed our checks on a uniform k-mesh of 108 points, so these masses are from one of 324, with any finer points near the band edges.", "The remaining notes are on the crystal's structure and ground state.", "The magnetic order is undecided, since the lowest states are too close to rank with confidence."], "on_the_method": {"known_error": "We have no test on magnets or on bands as narrow as its electrons' and holes', whose masses depend strongly on the functional and the U, and whose real carriers often hop as small polarons."}}, "run_times": {"this_property": ["r²SCAN+U single point with band energies, 8 runs (18 atoms, 75 k-points, spin-polarised): from 30 s (bands at 17 k-points) to 3.2 min (bands at 320 k-points) on 16 vCPUs, summing to 12 min.", "BoltzTraP2, band interpolation and Boltzmann transport, 2 runs (18 atoms, 8 bands): 2 s (17 irreducible k-points) and 2 s (44 irreducible k-points) on 4 vCPUs (AMD EPYC).", "Together these used 3.1 vCPU-hours."]}}